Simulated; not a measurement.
{"property": "hyperfine couplings of a paramagnetic defect, as ESR and ENDOR would see them", "host": "α-quartz SiO₂", "formula": "SiO2", "defect": "C on a site of O next to Sn on a site of Si", "symbol": "C_O–Sn_Si", "charge": -1, "spin_S": "1/2", "method": "Every coupling is calculated by DFT, and not measured, in the plane-wave PAW program VASP 6.6.1 (a patched build), with the tensors as in Szász, Hornos, Marsman and Gali (Phys. Rev. B 88, 075202). Each is under its method's name: the screened hybrid HSE06; DD-PBE0, an unscreened hybrid with a share of 1/ε∞ = 0.417 of exact exchange (with ε∞ from r²SCAN in our DFT code); the meta-GGA r²SCAN; or the GGA PBEsol. With less exact exchange a trapped carrier tends to spread further. The cell has 144 sites, on r²SCAN's lattice from our DFT code, with the Γ point alone, a cutoff of 400 eV and the PAW files C, O, Si_GW and Sn_d_GW. The starting structure and the spin came from an earlier search over sites, shapes and spins, in r²SCAN and HSE06 in our DFT code. HSE06 relaxed it at that spin, aiming at forces under 0.05 eV/Å. Each method was then made self-consistent at that one structure and spin, from HSE06's orbitals. The contact term includes VASP's perturbative term for the core's polarisation at C and O, which VASP finds with a GGA's potential in every method. It leaves out the frozen core's polarisation at Si and Sn. The calculation is scalar-relativistic, with no spin–orbit coupling, and so has no g shift and no orbital term. It has no vibrations either. Nuclear spins, moments and abundances are from EasySpin's table, after Stone (IAEA INDC(NDS)-0658 and 0650).", "lab_check": "For nuclei other than transition-metal guests' own, the method passed its check against 73 measured couplings of 45 centres: HSE06's median error in a coupling's size was 7%, with 65 within 30%. DD-PBE0's was 7%, r²SCAN's 10% and PBEsol's 19%. HSE06's median error in 16 measured quadrupole couplings' sizes was 8%, and 58 of 71 centres had the point group of their source's model. Signs weren't checked, and many of the measured values were read from abstracts or from others' tables. Another 8 measured centres have no finished calculation.", "known_error": "In tests in HSE06 on a few centres, the largest coupling of the atom with the most spin changed by up to 7% in a cell twice as large (5 centres, in SiC, AlN, Si₃N₄ and HfO₂), by up to 3% with a higher cutoff and finer grids (9 centres), and by under 1% when relaxed further (10). In the first two of those tests, weaker couplings changed by up to 11% and 6%. All of those were at the Γ point. For five more centres in smaller cells of InGaZnO₄, In₂O₃ and ZnO, three of them at a mean-value point, the higher cutoff and finer grids changed none by over 4%. In narrower gaps the spin reaches further, and the errors are larger: for Se⁺ in Si, in PBEsol, 512 sites on a mesh changed the nearest Si's coupling by about 20%, and a weaker one by over a factor of two. Each PAW file was tested on a few small radicals or free ions, against all-electron X2C in PySCF in the same functional, with the coupling's operator by our own code. Each isotope below has VASP's error in a for the worst test with s-like spin, and for the worst with pure p or d spin, whose a comes from polarisation alone, where there was such a test. Those errors are percentages of the all-electron HSE06 value, and a positive one lies on the side away from zero. With p or d spin, much of r²SCAN's and PBEsol's difference from HSE06 in a is this error in the core's treatment, so b and the atoms' spins compare the functionals more fairly. The field gradients weren't tested in that way. Quadrupole couplings of B, Zn, Ga, Ge and In may be somewhat off. Searching 61 defects again, with three times the random moves, found a lower state at 7 of their 183 stable charges (4%).", "definitions": "Couplings are for H = S·A·I, with the state's whole spin S, and include the sign of the isotope's magnetic moment. The isotropic part a is the contact term. The axial part b is half of the dipolar principal value of largest size, so an axial tensor has a + 2b along its axis and a − b across it. At g = 2, 28.0 MHz splits a line by 1 mT. Vzz is the electric field gradient's principal value of largest size, and η is |Vxx − Vyy|/|Vzz|. In the methods other than HSE06, b and Vzz are from the principal values whose axes lie nearest to HSE06's. An atom's spin is the net spin, in electrons, of all the space that is nearer to it than to any other atom, so a vacancy's is shared among its neighbours. The parts by angular momentum are those within its PAW sphere, which misses much of a diffuse orbital and can take in some of a neighbour's. Places are in Å from the defect's middle. They and the axes are in the Cartesian frame of the primitive cell below. A small v is a vacancy.", "structure_in_HSE06": {"in_words": "One Sn lies on a 4-fold site of Si, with 3 O at 1.96 Å and 1 C at 2.02 Å. One C lies 0.67 Å from a 2-fold site of O, with 1 Si at 1.78 Å and 1 Sn at 2.02 Å. Those two atoms are 2.02 Å apart.", "atoms_as_element_x_y_z_spin": ["Sn 0.44 0.49 -0.76 0.03", "C -0.44 -0.49 0.76 0.83", "Si -2.08 0.14 1.03 0.04", "O 0.03 2.21 -1.61 0.00", "O 0.57 -0.58 -2.39 0.01", "O 2.33 0.84 -0.33 0.01"]}, "spin_on_all_atoms_by_element": {"HSE06": {"C": 0.83, "O": 0.11, "Si": 0.04, "Sn": 0.03}, "DD-PBE0": {"C": 0.84, "O": 0.1, "Si": 0.04, "Sn": 0.02}, "r²SCAN": {"C": 0.83, "O": 0.11, "Si": 0.04, "Sn": 0.03}, "PBEsol": {"C": 0.8, "O": 0.13, "Si": 0.04, "Sn": 0.03}}, "isotopes": {"¹¹⁹Sn": {"I": "1/2", "γ/2π_MHz/T": -15.966, "natural_abundance_percent": 8.59, "tests_on_radicals": {"with s-like spin": {"all_electron_a_in_HSE06_MHz": -4108, "VASP's_error_percent": {"HSE06": -2, "r²SCAN": -3, "PBEsol": 4}}, "with pure p spin": {"all_electron_a_in_HSE06_MHz": -1134, "VASP's_error_percent": {"HSE06": -9, "r²SCAN": -22, "PBEsol": 8}}, "VASP's_error_in_b_in_HSE06_percent": 0}}, "¹³C": {"I": "1/2", "γ/2π_MHz/T": 10.708, "natural_abundance_percent": 1.07, "tests_on_radicals": {"with s-like spin": {"all_electron_a_in_HSE06_MHz": 288, "VASP's_error_percent": {"HSE06": 1, "r²SCAN": 9, "PBEsol": 5}}, "with pure p spin": {"all_electron_a_in_HSE06_MHz": 83.2, "VASP's_error_percent": {"HSE06": 5, "r²SCAN": 40, "PBEsol": 19}}, "VASP's_error_in_b_in_HSE06_percent": 3}}, "²⁹Si": {"I": "1/2", "γ/2π_MHz/T": -8.465, "natural_abundance_percent": 4.6832, "tests_on_radicals": {"with s-like spin": {"all_electron_a_in_HSE06_MHz": -416, "VASP's_error_percent": {"HSE06": 1, "r²SCAN": -5, "PBEsol": 2}}, "with pure p spin": {"all_electron_a_in_HSE06_MHz": -145, "VASP's_error_percent": {"HSE06": 3, "r²SCAN": -15, "PBEsol": 8}}, "VASP's_error_in_b_in_HSE06_percent": -1}}, "¹⁷O": {"I": "5/2", "γ/2π_MHz/T": -5.774, "Q_barn": -0.0256, "natural_abundance_percent": 0.038, "tests_on_radicals": {"with s-like spin": {"all_electron_a_in_HSE06_MHz": -275, "VASP's_error_percent": {"HSE06": 3, "r²SCAN": 15, "PBEsol": 6}}, "with pure p spin": {"all_electron_a_in_HSE06_MHz": -58.8, "VASP's_error_percent": {"HSE06": 5, "r²SCAN": 69, "PBEsol": 19}}, "VASP's_error_in_b_in_HSE06_percent": 2}}}, "about_the_shells": "No symmetry was imposed on the runs. The approximate point group has those of the crystal's operations that keep the nearby atoms within 0.07 Å (0.2 Å in a flexible network, if its bonds match), and the main spins and their couplings within 15%, in HSE06 or on a mesh if one was run. Spins and tensors are averaged over it, since the supercell and its k-point often have less symmetry than the defect. Where they split like nuclei by more than that, the group found is too low. A shell is the nuclei of one element that lie about as far from the defect's middle and whose principal values match within about 5% of the largest, by symmetry or by chance. Its values are their mean, and its place, neighbours and axis are those of one of them. Only the defect's own atoms, those with the most spin and the most strongly coupled are given, and none that lies nearly as close to the defect's image in the next cell. The values are for one frozen structure, whose spin can be gathered on fewer atoms than ESR finds. A real centre that hops or tunnels between like distortions shows their average, and one on another of the host's sites may differ.", "approximate_point_group": "C1", "shells": [{"nucleus": "¹¹⁹Sn", "count": 1, "role": "the defect's own", "place_Å": "0.44 0.49 -0.76", "from_the_nearest_atom_with_the_most_spin_Å": 2.02, "neighbours": "3 O at 1.96 Å and 1 C at 2.02 Å", "spin_on_each_atom": {"HSE06": 0.026, "DD-PBE0": 0.024, "r²SCAN": 0.025, "PBEsol": 0.026}, "spin_in_its_sphere_in_HSE06": {"s": -0.013, "p": 0.005, "d": 0.024, "f": 0.007}, "isotropic_a_MHz": {"HSE06": 686, "DD-PBE0": 723, "r²SCAN": 688, "PBEsol": 729}, "axial_b_MHz": {"HSE06": -33.3, "DD-PBE0": -32.5, "r²SCAN": -34.7, "PBEsol": -35.2}, "principal_values_in_HSE06_MHz": [727, 712, 619], "axis_of_b_in_HSE06": "0.28 0.70 0.65"}, {"nucleus": "¹³C", "count": 1, "role": "the defect's own and the one with the most spin in HSE06", "place_Å": "-0.44 -0.49 0.76", "neighbours": "1 Si at 1.78 Å and 1 Sn at 2.02 Å", "spin_on_each_atom": {"HSE06": 0.83, "DD-PBE0": 0.841, "r²SCAN": 0.827, "PBEsol": 0.804}, "spin_in_its_sphere_in_HSE06": {"s": 0.02, "p": 0.371}, "isotropic_a_MHz": {"HSE06": 54.4, "DD-PBE0": 60.3, "r²SCAN": 123, "PBEsol": 48.5}, "core's_part_of_a_in_HSE06_MHz": -76.0, "axial_b_MHz": {"HSE06": 66.5, "DD-PBE0": 66.3, "r²SCAN": 68.2, "PBEsol": 63.7}, "principal_values_in_HSE06_MHz": [187, -13.1, -11.2], "axis_of_b_in_HSE06": "0.32 0.69 0.65"}, {"nucleus": "²⁹Si", "count": 1, "place_Å": "-2.08 0.14 1.03", "from_the_nearest_atom_with_the_most_spin_Å": 1.78, "neighbours": "3 O at 1.62 to 1.65 Å and 1 C at 1.78 Å", "spin_on_each_atom": {"HSE06": 0.039, "DD-PBE0": 0.038, "r²SCAN": 0.035, "PBEsol": 0.04}, "spin_in_its_sphere_in_HSE06": {"s": -0.004, "p": 0.001, "d": 0.014}, "isotropic_a_MHz": {"HSE06": 41.3, "DD-PBE0": 44.7, "r²SCAN": 41.5, "PBEsol": 39.0}, "axial_b_MHz": {"HSE06": -2.69, "DD-PBE0": -2.66, "r²SCAN": -2.69, "PBEsol": -2.74}, "principal_values_in_HSE06_MHz": [44.9, 43.2, 35.9], "axis_of_b_in_HSE06": "0.42 0.65 0.63"}, {"nucleus": "¹⁷O", "count": 1, "place_Å": "-2.06 1.33 2.16", "from_the_nearest_atom_with_the_most_spin_Å": 2.81, "neighbours": "2 Si at 1.60 to 1.64 Å", "spin_on_each_atom": {"HSE06": 0.032, "DD-PBE0": 0.03, "r²SCAN": 0.035, "PBEsol": 0.038}, "spin_in_its_sphere_in_HSE06": {"s": 0.001, "p": 0.024}, "isotropic_a_MHz": {"HSE06": -8.67, "DD-PBE0": -9.71, "r²SCAN": -9.87, "PBEsol": -6.87}, "core's_part_of_a_in_HSE06_MHz": 4.21, "axial_b_MHz": {"HSE06": -5.46, "DD-PBE0": -5.15, "r²SCAN": -6.06, "PBEsol": -6.21}, "principal_values_in_HSE06_MHz": [-19.6, -3.3, -3.12], "axis_of_b_in_HSE06": "0.80 -0.46 -0.38", "quadrupole_coupling_eQVzz/h_MHz": {"HSE06": -5.03, "DD-PBE0": -5.14, "r²SCAN": -4.76, "PBEsol": -4.73}, "η_in_HSE06": 0.33}, {"nucleus": "¹⁷O", "count": 1, "place_Å": "0.57 -0.58 -2.39", "from_the_nearest_atom_with_the_most_spin_Å": 3.31, "neighbours": "1 Si at 1.58 Å and 1 Sn at 1.96 Å", "spin_on_each_atom": {"HSE06": 0.013, "DD-PBE0": 0.012, "r²SCAN": 0.014, "PBEsol": 0.015}, "spin_in_its_sphere_in_HSE06": {"s": 0.001, "p": 0.009}, "isotropic_a_MHz": {"HSE06": -9.25, "DD-PBE0": -9.05, "r²SCAN": -10.5, "PBEsol": -9.61}, "core's_part_of_a_in_HSE06_MHz": 1.37, "axial_b_MHz": {"HSE06": -2.06, "DD-PBE0": -1.91, "r²SCAN": -2.33, "PBEsol": -2.4}, "principal_values_in_HSE06_MHz": [-13.4, -7.19, -7.18], "axis_of_b_in_HSE06": "-0.38 0.00 0.92", "quadrupole_coupling_eQVzz/h_MHz": {"HSE06": -4.82, "DD-PBE0": -4.87, "r²SCAN": -4.53, "PBEsol": -4.66}, "η_in_HSE06": 0.57}, {"nucleus": "¹⁷O", "count": 1, "place_Å": "0.58 -0.67 3.43", "from_the_nearest_atom_with_the_most_spin_Å": 2.86, "neighbours": "2 Si at 1.60 to 1.61 Å", "spin_on_each_atom": {"HSE06": 0.013, "DD-PBE0": 0.012, "r²SCAN": 0.013, "PBEsol": 0.015}, "spin_in_its_sphere_in_HSE06": {"s": 0.001, "p": 0.006}, "isotropic_a_MHz": {"HSE06": -6.79, "DD-PBE0": -6.78, "r²SCAN": -7.42, "PBEsol": -6.99}, "core's_part_of_a_in_HSE06_MHz": 1.03, "axial_b_MHz": {"HSE06": -1.68, "DD-PBE0": -1.59, "r²SCAN": -1.92, "PBEsol": -1.96}, "principal_values_in_HSE06_MHz": [-10.2, -5.12, -5.08], "axis_of_b_in_HSE06": "0.36 -0.34 0.87", "quadrupole_coupling_eQVzz/h_MHz": {"HSE06": -5.77, "DD-PBE0": -5.88, "r²SCAN": -5.52, "PBEsol": -5.45}, "η_in_HSE06": 0.2}, {"nucleus": "¹⁷O", "count": 1, "place_Å": "-3.01 -1.08 1.58", "from_the_nearest_atom_with_the_most_spin_Å": 2.76, "neighbours": "2 Si at 1.59 to 1.62 Å", "spin_on_each_atom": {"HSE06": 0.007, "DD-PBE0": 0.007, "r²SCAN": 0.007, "PBEsol": 0.009}, "spin_in_its_sphere_in_HSE06": {"s": 0.001, "p": 0.004}, "isotropic_a_MHz": {"HSE06": -4.49, "DD-PBE0": -4.27, "r²SCAN": -4.78, "PBEsol": -4.67}, "core's_part_of_a_in_HSE06_MHz": 0.68, "axial_b_MHz": {"HSE06": -1.31, "DD-PBE0": -1.22, "r²SCAN": -1.5, "PBEsol": -1.52}, "principal_values_in_HSE06_MHz": [-7.11, -3.39, -2.98], "axis_of_b_in_HSE06": "-0.62 0.31 0.71", "quadrupole_coupling_eQVzz/h_MHz": {"HSE06": -5.09, "DD-PBE0": -5.18, "r²SCAN": -4.83, "PBEsol": -4.8}, "η_in_HSE06": 0.32}, {"nucleus": "¹⁷O", "count": 1, "place_Å": "-0.56 -3.57 -0.20", "from_the_nearest_atom_with_the_most_spin_Å": 3.22, "neighbours": "2 Si at 1.60 to 1.61 Å", "spin_on_each_atom": {"HSE06": 0.01, "DD-PBE0": 0.01, "r²SCAN": 0.01, "PBEsol": 0.011}, "spin_in_its_sphere_in_HSE06": {"s": 0.001, "p": 0.004}, "isotropic_a_MHz": {"HSE06": -4.51, "DD-PBE0": -4.51, "r²SCAN": -5.28, "PBEsol": -4.56}, "core's_part_of_a_in_HSE06_MHz": 0.55, "axial_b_MHz": {"HSE06": -1.02, "DD-PBE0": -0.98, "r²SCAN": -1.12, "PBEsol": -1.08}, "principal_values_in_HSE06_MHz": [-6.56, -3.51, -3.47], "axis_of_b_in_HSE06": "-0.02 0.98 0.18", "quadrupole_coupling_eQVzz/h_MHz": {"HSE06": -5.43, "DD-PBE0": -5.52, "r²SCAN": -5.18, "PBEsol": -5.15}, "η_in_HSE06": 0.2}], "agreement_between_methods": {"about": "Each is against HSE06. The overlap is 1 − Σ|s − s′|/Σ(|s| + |s′|) over all atoms, and is 1 where their spins are the same. The counts and the mean are over the shells above that have a principal value of 5 MHz or more in HSE06, and the mean is of the changes' sizes, in the principal value whose axis lies nearest to that of HSE06's largest.", "DD-PBE0": {"overlap_of_the_atoms'_spins": 0.99, "shells_with_the_same_sign_of_a": "8 of 8", "same_strongest_shell": true, "mean_change_in_the_largest_principal_value_percent": 4}, "r²SCAN": {"overlap_of_the_atoms'_spins": 0.99, "shells_with_the_same_sign_of_a": "8 of 8", "same_strongest_shell": true, "mean_change_in_the_largest_principal_value_percent": 13}, "PBEsol": {"overlap_of_the_atoms'_spins": 0.97, "shells_with_the_same_sign_of_a": "8 of 8", "same_strongest_shell": true, "mean_change_in_the_largest_principal_value_percent": 6}}, "host_crystal": {"space_group": "P3_221", "primitive_cell_Å": ["4.9192 0.0000 0.0000", "-2.4596 4.2602 0.0000", "0.0000 0.0000 5.4160"], "supercell_matrix": [[-2, 1, 0], [-2, -3, 0], [2, 1, 2]], "nearest_image_Å": 13}, "run_times": ["a rough start in PBEsol or PBEsol+U, an HSE06 relaxation, and the couplings in HSE06 and then in the three other methods, in VASP (144 atoms): 7,580 s on 16 vCPUs (AMD EPYC)."]}